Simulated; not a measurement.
{"formula": "Y2GaSi", "space_group": "P2_1/m", "property": "Bader charges", "method": {"name": "r²SCAN, with Bader's analysis of the density", "program": "our DFT code", "known_error": "In our tests on over 100 crystals, our DFT code's and VASP's mean charges of an element differed by 0.01 e in the median, and by about 0.3 e at most, in perchlorates, where our DFT code's match a calculation with all the electrons."}, "notes": ["A Bader charge is not an oxidation state: in a salt it's usually smaller, and in an alloy it also counts how the atoms share the space.", "Our own script averages the atoms' charges, and gives any maximum of the density on a bond between two like atoms of a non-metal or metalloid to those atoms.", "Electrons between the atoms, as in an electride, count as an atom's unless the density has a maximum there."], "caution": "The crystal's structure or ground state is in some doubt; see the notes after the results.", "structure": {"cell": {"a": 5.782, "b": 3.947, "c": 8.392, "beta": 107.84}, "sites": [["Y", "2e", 0.2077, 0.25, 0.4277], ["Y", "2e", 0.7143, 0.25, 0.9308], ["Ga", "2e", 0.6382, 0.25, 0.2869], ["Si", "2e", 0.14, 0.25, 0.7875]], "relaxed_in": "r²SCAN", "starting_structure": "a calculated one from the Open Quantum Materials Database"}, "values": {"mean_charges_e": {"Y": 1.54, "Ga": -1.37, "Si": -1.72}, "mean_basin_volumes_Å3": {"Y": 17.4, "Ga": 27.3, "Si": 29.1}}, "ground_state": {"method": "r²SCAN", "program": "our DFT code", "energy_above_hull_meV_per_atom": 0, "magnetic_order": "antiferromagnetic", "kind_of_order_is_decided_in_this_method": false}, "notes_on_the_results": {"notes": ["The remaining notes are on the crystal's structure and ground state.", "The magnetic order is undecided, since the lowest states are too close to rank with confidence. Only some starts reach its moments, and DFT often gives such a metal moments that the real one lacks, so this one's may not be real."]}, "run_times": {"this_property": ["Our DFT code, r²SCAN single point with Bader charges (16 atoms, 264 k-points, spin-polarised): 61 s on 16 vCPUs (AMD EPYC)."]}}